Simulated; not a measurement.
{"formula": "Sr2CaPd4Bi3", "space_group": "P-4m2", "property": "optical response and colour of a metal", "method": {"name": "r²SCAN+rVV10", "program": "dft", "known_error": "In our tests on 21 metals, its reflectance near 633 nm missed the measured one by 4 percentage points in the median, but by 19 to 28 in copper, TiN and AuAl₂, and in an earlier test by 38 in VN."}, "notes": ["The spectrum is that of independent particles, without local fields or spin–orbit coupling. The free electrons' damping isn't calculated, but taken as 0.1 eV. The transitions between bands are smeared by 0.1 eV, and their lifetimes, which would smooth peaks and dips, are left out.", "A reflectance is a flat surface's at normal incidence, and the colour is that of its mirror reflection in daylight. They and ε are means over polarisations. The film is free-standing and has that mean ε, and the sunlight is AM1.5G. The sphere is far smaller than the wavelength, and a value for a range is a mean over photon energy. The dip is the lowest clear local minimum from 390 to 750 nm, and its place is only rough.", "The lowest plasmon is taken as the first energy at which ε₁ rises through zero with an ε₂ under 2, or under 5 if that zero is sharp. The strongest peak of energy loss can lie far higher. Over 8 eV ε₁ often grazes zero, so the plasmon can be many eV wide, and another zero could have counted. Its energy hasn't been tested against measurement."], "values": {"unscreened_plasma_energy_of_free_electrons_eV": 3.19, "least_unscreened_plasma_energy_over_polarisations_eV": 2.47, "polarisation_of_plasmon_and_onset": "across c", "lowest_plasmon_eV": 11.17, "interband_onset_eV": null, "reflectance_percent": {"450 nm": 39, "550 nm": 41, "633 nm": 50, "650 nm": 50}, "permittivity_at_633_nm": {"ε1": -0.37, "ε2": 11}, "dip_in_reflectance": {"wavelength_nm": 520, "reflectance_percent": 38}, "interband_ε2": {"0.5 eV": 51, "0.75 eV": 36, "1 eV": 19, "1.25 eV": 14, "1.5 eV": 17, "2 eV": 11, "3 eV": 11, "5 eV": 6.1}, "plasmonic_quality_−ε1/ε2_at_633_nm": 0.03, "colour_CIELAB": {"L*": 71, "a*": 8, "b*": 4, "C*": 9}, "sunlight_absorbed_by_an_opaque_piece_percent": 50, "daylight_through_a_10_nm_film_percent": 43, "width_of_hyperbolic_range_eV": 0.0, "absorption_of_a_small_sphere_in_water_um2_per_um3": {"400 to 700 nm": 20, "700 to 1350 nm": 8.0}, "mean_interband_ε2_from_800_to_2500_nm": 26}, "structure": {"cell": {"a": 4.707, "c": 11.372}, "sites": [["Sr", "2g", 0, 0.5, 0.276], ["Ca", "1a", 0, 0, 0], ["Pd", "1c", 0.5, 0.5, 0.5], ["Pd", "1d", 0, 0, 0.5], ["Pd", "2g", 0, 0.5, 0.8608], ["Bi", "1b", 0.5, 0.5, 0], ["Bi", "2g", 0, 0.5, 0.6261]], "relaxed_in": "r²SCAN+rVV10", "starting_structure": "a calculated one from the Alexandria database"}, "ground_state": {"method": "r²SCAN+rVV10", "program": "dft", "energy_above_hull_meV_per_atom": 57, "magnetic_order": "none"}, "notes_on_the_results": {"notes": ["The free electrons' plasma energy is 3.19 eV (3.5 across c and 2.5 along c). The plasmon is given for light polarised across c, where the crystal conducts best. That polarisation's ε₁ first rises through zero at 1.21 eV, but with an ε₂ of 8.0 that is too damped to count as a plasmon. The lowest zero that is sharp, or has little loss, is the plasmon at 11.17 eV.", "Up to 8 eV, the mean ε₂ of the transitions between bands has local peaks of 55 at 0.6 eV and 11 at 2.9 eV. For light polarised across c, the ε₂ of the transitions between bands is already over 1 at 0.3 eV, the lowest energy that is looked at, so no onset is given. A clear window, in which it stays under 1 just above the plasmon, is looked for only where the plasmon lies under 5 eV.", "At 633 nm, by axis, ε is 4.3 + 12i across c and −9.7 + 9.4i along c. Depending on the polarisation, it reflects 41% across c and 68% along c, a contrast of 27 points.", "Between 0.5 and 5 eV, a small sphere of it in water absorbs with its most prominent peak at 1.19 eV, where its cross-section for each volume is 11 μm² per μm³ and ε is −0.58 + 8.2i for the polarisation that absorbs most. By 5 eV that cross-section has risen further, to 61. The sphere's plasmon needs ε₁ near −3.5 and a small ε₂.", "From 1.21 eV to 2.55 eV, ε₁ is negative for one polarisation and positive for another, and that is the widest of several such stretches. But to count as hyperbolic it has to be larger in size than ε₂ in both, and no such range is 0.05 eV wide. Within that stretch it comes nearest at 1.60 eV, where ε is 6.4 + 13i across c and −15 + 28i along c."]}, "run_times": {"this_property": ["r²SCAN+rVV10 single point with independent-particle optics (10 atoms, 256 k-points, 128-point k-mesh for the optics, 181 bands, k·p interpolation between the k-points): 2.4 min on 4 vCPUs (AMD EPYC)."]}}